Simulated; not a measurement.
{"property": "binding energies and charge levels of a defect pair", "host": "zinc-blende GaP", "formula": "GaP", "space_group": "F-43m", "defect": "Si on a site of Ga next to Si on a site of Ga", "symbol": "Si_Ga–Si_Ga", "method": "The defects' values and the gaps are calculated by DFT, and not measured. The main ones are the hybrid HSE06's, with r²SCAN's beside them where those were obtained. The program is the DFT code, a plane-wave PAW code, at 420 eV, with one mean-value k-point in each supercell. In every functional the cell is held at r²SCAN's lattice, and the host's sites and the distances between them are r²SCAN's. At each charge r²SCAN relaxed many starts in the small cell (sites, bonds made or broken, spins and random moves), and the best of those in the main cell. HSE06 then relaxed the best few at the charges that might be stable, with further starts where a carrier might settle on one atom. In the main cell the lowest states' energies add r²SCAN's change from that k-point to a 2×2×2 mesh. Charged cells have Kumagai and Oba's correction (Phys. Rev. B 89, 195205), by our own code, with the static permittivity. Band edges are the perfect crystal's in the same functional, a hybrid's from a coarse mesh plus r²SCAN's change to a fine one, and they aren't shifted to the measured gap. As a check of the size, r²SCAN's lowest structures were relaxed again in the large cell. There is no spin–orbit coupling, dispersion term or vibrational energy. Each run's spin is collinear and fixed. Open shells with no net spin were tried only on dangling bonds in a covalent crystal, or where some moments had turned over by themselves. Holes on separate anions were mostly tried only with parallel spins, so their net spin is undecided.", "known_error": "Against 60 measured levels of pairs, most of them in Si and none a deep one in an oxide, this method's HSE06 missed by 0.09 eV on average and by at most 0.42, so close levels or spins may be in the wrong order, and 14 of the 60 came out metastable or at or beyond a band's edge. Against 18 measured binding energies HSE06 missed by 0.21 eV on average and by at most 0.74, nearly always binding too strongly. Other functionals' values weren't checked against measurements. Levels in wide-gap oxides and nitrides are probably less sure, since they move with the share of exact exchange. The large cell moved about 95% of r²SCAN's levels and bindings by 0.09 eV or less, though it tends to move a layered host's further. Searching 61 defects again, with three times the random moves, found a lower state in HSE06 for 5 of them, by 0.2 to 0.5 eV, and at 7 of 183 stable charges.", "definitions": "The two parts are nearest neighbours of their kinds of site, and an interstitial lies beside its partner or on an atom beside it. A binding energy is the separate parts' energy less the pair's, so it's positive where they attract. At a fixed charge the parts share it in the cheapest way that their counted states allow, which may leave a hole (h⁺) or an electron (e⁻) to the crystal. At a given Fermi level each has its own stable charge, and electrons come and go at that level. A neutral defect is the lowest of its neutral state and its charged ones with their carriers given to the crystal, at the band's edge or self-trapped. Each charge has the lowest sites, shape and spin that were found for it, so a level may join states on unlike sites. Levels are thermodynamic. Stable charges, structures and unlabelled values are HSE06's. A level at or just beyond an edge is of a localised state, and may lie inside the real gap, above all where HSE06's is too narrow. Another functional's values are for the same charges, from its own valence band, and may lie outside its own gap. They're left out where no such state was obtained in it, or its lowest isn't counted. A state isn't counted if a carrier has over 30% of its weight spread on the far half of the atoms, so shallow, hydrogen-like levels are missing, and such a donor or acceptor shows as charged across the gap. Nor is one in which the host breaks down at an extreme charge, by joining its anions with more holes than the parts bring or by further atoms leaving their sites, though most that have a milder charge's shape do count, as do most pairs with v_O at +2. Such states weren't searched in full. A state's energy is its cell's less the perfect cell's, with its electrons exchanged at the valence band's top and no reservoir for its atoms. Its nearest atoms are in Å from its middle. An atom's moment is the spin in its share of the cell, which can be a neighbour's dangling bond's. A small v is a vacancy.", "notes_with_values_in_HSE06_unless_they_name_another_method": [], "band_gap_eV": {"HSE06": 2.24, "r2SCAN": 1.84}, "binding_energies": {"at_fixed_charge": [{"reaction": "Si_Ga(+1) + Si_Ga(+1) → Si_Ga–Si_Ga(+2)", "binding_eV": {"HSE06": -0.37, "r2SCAN": -0.36, "r2SCAN_in_the_large_cell": -0.36}}, {"reaction": "Si_Ga(+1) + Si_Ga(+1) + e⁻ → Si_Ga–Si_Ga(+1)", "binding_eV": {"HSE06": 0.13}}, {"reaction": "Si_Ga(+1) + Si_Ga(+1) + 2 e⁻ → Si_Ga–Si_Ga(0)", "binding_eV": {"HSE06": 0.38}}], "by_fermi_level_in_HSE06": [{"fermi_level": "the valence band's top", "reaction": "Si_Ga(+1) + Si_Ga(+1) → Si_Ga–Si_Ga(+2)", "binding_eV": {"HSE06": -0.37}}, {"fermi_level": "mid-gap", "reaction": "Si_Ga(+1) + Si_Ga(+1) → Si_Ga–Si_Ga(+2)", "binding_eV": {"HSE06": -0.37}}, {"fermi_level": "the conduction band's bottom", "reaction": "Si_Ga(+1) + Si_Ga(+1) + 2 e⁻ → Si_Ga–Si_Ga(0)", "binding_eV": {"HSE06": 0.38}}], "between_neutral_defects_in_HSE06": {"binding_eV": {"HSE06": 0.38}, "with_their_carriers_in_the_crystal": ["Si_Ga(+1)"]}, "further_apart_in_r2SCAN": {"charge": 2, "about": "Some pairings beyond nearest neighbours, on the nearest pair's kinds of site, each relaxed once at its spin, with no search. A negative energy means that it's bound more strongly.", "pairings": [{"sites_apart_Å": 5.45, "energy_above_the_nearest_pair_eV": {"r2SCAN": -0.14}}]}}, "stable_charges_in_HSE06": [2, 1, 0], "charge_transition_levels": [{"transition": "(+2/+1)", "above_valence_band_eV": {"HSE06": 1.74, "r2SCAN": 1.39, "r2SCAN_in_the_large_cell": 1.36}, "below_conduction_band_in_HSE06_eV": 0.5}, {"transition": "(+1/0)", "above_valence_band_eV": {"HSE06": 1.99, "r2SCAN": 1.73, "r2SCAN_in_the_large_cell": 1.67}, "below_conduction_band_in_HSE06_eV": 0.25}], "parts_alone": {"Si_Ga": {"stable_charges_in_HSE06": [1], "charge_transition_levels": []}}, "states": [{"method": "HSE06, with r²SCAN's change to the finer mesh in its energy", "charge": 2, "stable_for_fermi_levels_eV": [0.0, 1.74], "net_spin_μB": 0, "structure": "One Si lies on a 4-fold site of Ga, with 4 P at 2.27 to 2.32 Å. One Si lies on a 4-fold site of Ga, with 4 P at 2.27 to 2.32 Å. Those two atoms are 3.83 Å apart.", "energy_eV": {"HSE06": 6294.239}, "of_which_Kumagai_Oba_correction_eV": 0.382, "nearest_atoms": ["Si -1.35 0.00 1.35", "Si 1.35 0.00 -1.35", "P -2.69 1.29 0.05", "P 0.05 1.29 -2.69", "P -0.05 1.29 2.69", "P 2.69 1.29 -0.05", "P -2.66 -1.34 2.66", "P 2.66 -1.34 -2.66", "P 0.00 -1.31 0.00"]}, {"method": "HSE06, with r²SCAN's change to the finer mesh in its energy", "charge": 1, "stable_for_fermi_levels_eV": [1.74, 1.99], "net_spin_μB": 1, "structure": "One Si lies on a 4-fold site of Ga, with 4 P at 2.27 to 2.30 Å. One Si lies on a 4-fold site of Ga, with 4 P at 2.27 to 2.30 Å. Those two atoms are 3.98 Å apart. Its largest moments, in μB, are 0.17 on Si, 0.17 on Si and 0.13 on P.", "energy_eV": {"HSE06": 6295.975}, "of_which_Kumagai_Oba_correction_eV": 0.09, "nearest_atoms": ["Si 0.00 -1.41 -1.41", "Si 0.00 1.41 1.41", "P 1.25 2.75 2.75", "P 1.25 -2.75 -2.75", "P -1.34 0.08 2.69", "P -1.34 -2.69 -0.08", "P -1.34 -0.07 -2.69", "P -1.34 2.69 0.08", "P 1.16 0.00 0.00"], "next_state_found": {"method": "HSE06, with r²SCAN's change to the finer mesh in its energy", "higher_by_eV": {"HSE06": 0.16}, "net_spin_μB": 1, "structure": "One Si lies on a 4-fold site of Ga, with 4 P at 2.26 to 2.32 Å. One Si lies on a 4-fold site of Ga, with 4 P at 2.26 to 2.33 Å. Those two atoms are 3.70 Å apart. Its largest moments, in μB, are 0.11 on Si."}}, {"method": "HSE06, with r²SCAN's change to the finer mesh in its energy", "charge": 0, "stable_for_fermi_levels_eV": [1.99, 2.24], "net_spin_μB": 0, "structure": "One Si lies 0.44 Å from a 4-fold site of Ga, with 4 P at 2.27 to 2.55 Å and 1 Si at 2.54 Å. One Si lies between the sites, with 3 P at 2.25 to 2.26 Å and 1 Si at 2.54 Å. A 4-fold site of Ga is empty, 3.48 Å from the Si and 1.10 Å from the Si. Those two atoms are 2.54 Å apart.", "energy_eV": {"HSE06": 6297.965}, "of_which_Kumagai_Oba_correction_eV": 0, "nearest_atoms": ["Si -1.41 -0.04 1.41", "Si 0.37 0.29 -0.37", "P 2.28 -1.49 -2.28", "P -0.34 -1.73 0.33", "P 2.35 1.12 0.35", "P -0.35 1.12 -2.35", "P -0.33 1.12 3.04", "P -3.04 1.12 0.32", "P -2.91 -1.45 2.91", "Ga 1.06 2.54 1.73", "Ga -1.73 2.54 -1.06"], "next_state_found": {"method": "HSE06, with r²SCAN's change to the finer mesh in its energy", "higher_by_eV": {"HSE06": 0.05}, "net_spin_μB": 0, "structure": "One Si lies on a 4-fold site of Ga, with 4 P at 2.26 to 2.30 Å. One Si lies on a 4-fold site of Ga, with 4 P at 2.26 to 2.30 Å. Those two atoms are 4.12 Å apart."}}, {"method": "HSE06, with r²SCAN's change to the finer mesh in its energy", "charge": -1, "stable_for_fermi_levels_eV": null, "net_spin_μB": 1, "structure": "One Si lies 0.66 Å from a 4-fold site of Ga, with 4 P at 2.24 to 2.76 Å and 1 Si at 2.37 Å. One Si lies between the sites, with 3 P at 2.22 to 2.27 Å and 1 Si at 2.37 Å. A 4-fold site of Ga is empty, 3.28 Å from the Si and 1.02 Å from the Si. Those two atoms are 2.37 Å apart. Its largest moments, in μB, are 0.11 on Si and 0.10 on Si.", "energy_eV": {"HSE06": 6300.308}, "of_which_Kumagai_Oba_correction_eV": 0.112}, {"method": "HSE06, with r²SCAN's change to the finer mesh in its energy", "charge": -2, "stable_for_fermi_levels_eV": null, "net_spin_μB": 0, "structure": "One Si lies 0.57 Å from a 4-fold site of Ga, with 4 P at 2.24 to 2.65 Å and 1 Si at 2.37 Å. One Si lies between the sites, with 3 P at 2.21 to 2.28 Å and 1 Si at 2.37 Å. A 4-fold site of Ga is empty, 3.35 Å from the Si and 1.10 Å from the Si. Those two atoms are 2.37 Å apart.", "energy_eV": {"HSE06": 6302.895}, "of_which_Kumagai_Oba_correction_eV": 0.387}], "search": {"charges_tried": [-2, -1, 0, 1, 2, 3, 4], "r2SCAN_relaxations_in_the_small_cell": 330, "r2SCAN_relaxations_in_the_main_cell": 24, "HSE06_relaxations": 18}, "host_crystal": {"lattice": "relaxed in r²SCAN", "primitive_cell_Å": ["2.7255 -2.7255 0.0000", "-2.7255 0.0000 -2.7255", "2.7255 2.7255 0.0000"], "atoms_Å": ["Ga 0.0000 0.0000 0.0000", "P 1.3628 -1.3628 -1.3627"], "static_permittivity_in_r2SCAN_xx_yy_zz": [11.4, 11.4, 11.4], "supercells": {"small": {"atoms": 64, "nearest_image_Å": 10.9}, "main": {"atoms": 216, "nearest_image_Å": 16.4, "matrix": [[-3, -6, -3], [-3, 0, 3], [-3, 0, -3]], "k_point": [0.23, -0.23, -0.25]}, "large": {"atoms": 512, "nearest_image_Å": 21.8}}}, "run_times": ["search of many r²SCAN relaxations, four at a time, in the small cell, 9 runs (64 atoms): 715 to 1,352 s each on 16 vCPUs (AMD EPYC).", "r²SCAN relaxation, in the main cell, 26 runs: 4 to 11 s each on one H100.", "HSE06 band edges, in the primitive cell (2 atoms): 6 s on 32 vCPUs (AMD EPYC).", "r²SCAN band edges, in the primitive cell, 2 runs (2 atoms): 5 to 24 s each on 32 vCPUs (AMD EPYC).", "HSE06 relaxation, in the main cell, 19 runs: 10 to 32 s each on one H100.", "r²SCAN single point, in the main cell on 2×2×2 k-points, 25 runs: 7 to 14 s each on one H100.", "r²SCAN single point, in the main cell, 10 runs: 4 to 6 s each on one H100.", "r²SCAN relaxation, in the large cell, 5 runs: 11 to 37 s each on one H100."]}